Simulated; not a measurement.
{"formula": "Sr2PuVO6", "space_group": "P2_1/c", "property": "magnetic ground state among collinear orders", "method": {"name": "r²SCAN+U (U = 1 eV on Pu and 1 eV on V)", "program": "dft", "known_error": "On oxides and halides with a U in our tests, it told rightly whether a magnet has a net moment or is an antiferromagnet in 158 of 184, missed measured ordered moments by 0.3 μB on average, and gave an order to 10 of 11 that really have none."}, "notes": ["The moments are spins alone, and a site's is that within a sphere whose radius is about 0.4 of its atom's shortest bond.", "A label such as O1 counts that element's sites, in the structure's order.", "The values with spin–orbit coupling rest on a further run, with no atom moved and the spins started along c. All the others leave it out. A small change in an actinide's spin doesn't show that the coupling matters little.", "The moments on plutonium are the spins alone, without the orbital moment, which opposes the spin and is usually as large or larger. The real moments on plutonium, and their order, may be quite different, or they may vanish.", "In our tests on oxides, the gap in r²SCAN with a U missed measured ones by 0.5 eV on average, and was about as often too wide as too narrow."], "caution": "Some of these results are doubtful; see the notes after them.", "structure": {"cell": {"a": 5.724, "b": 5.809, "c": 10.041, "beta": 125.36}, "sites": [["Sr", "4e", 0.2428, 0.0328, 0.7503], ["Pu", "2a", 0, 0, 0], ["V", "2d", 0.5, 0, 0.5], ["O", "4e", 0.2034, 0.1922, 0.4642], ["O", "4e", 0.2591, 0.7269, 0.4618], ["O", "4e", 0.3328, 0.0155, 0.2626]], "relaxed_in": "r²SCAN+U (U = 1 eV on Pu and 1 eV on V)", "starting_structure": "a calculated one from the Alexandria database"}, "values": {"magnetic_order": "ferromagnetic", "kind_of_order_is_decided_in_this_method": true, "net_moment_μB_per_formula_unit": 5.0, "magnetisation_T": 0.43, "site_moments_μB": {"Pu": 3.51, "V": 0.84, "O1": -0.05, "O3": -0.03}, "with_spin_orbit": {"sizes_of_spin_moments_μB": {"Pu": 3.33, "V": 0.84}, "net_spin_moment_μB_per_formula_unit": 4.84}, "without_it_on_the_same_k_points": {"sizes_of_spin_moments_μB": {"Pu": 3.52, "V": 0.84}, "net_spin_moment_μB_per_formula_unit": 5.0}, "list_of_orders": [{"order": "parallel spins", "energy_meV_per_magnetic_atom": 0}, {"order": "spins opposed in 1/4 of the Pu–V pairs at 4.08 Å, none at 4.09 Å and half of the Pu–Pu pairs at 5.72 Å", "energy_meV_per_magnetic_atom": 6.1}, {"order": "spins opposed in none of the Pu–V pairs at 4.08 Å, half at 4.09 Å and none of the Pu–Pu pairs at 5.72 Å", "energy_meV_per_magnetic_atom": 7.6}, {"order": "Pu opposed to V (spins opposed in all of the Pu–V pairs at 4.08 Å, all at 4.09 Å and none of the Pu–Pu pairs at 5.72 Å)", "energy_meV_per_magnetic_atom": 36}]}, "ground_state": {"method": "r²SCAN+U", "program": "dft", "energy_above_hull_meV_per_atom": 72}, "notes_on_the_results": {"notes": ["By their coarse meshes of k-points, the list's energies can be several meV off.", "The pairs that O bridges at over 140° are Pu–O–V at 4.08 Å (156 to 157°) and 4.09 Å (157°).", "This is the lowest state found from 19 collinear starts. The list's distances and energies, per Pu or V atom, are from rougher runs with fewer k-points, on the structure relaxed from parallel spins. With the two compared states relaxed and with the full k-points, the best other state of short period (spins opposed in half of the Pu–V pairs at 4.08 Å, none at 4.09 Å and all of Pu–Pu at 5.72 Å) lies 10.4 meV per Pu or V atom higher. An order that turns over less often, as with two layers up and two down, or unevenly, as with one spin in four, lies closer to parallel spins, at +5.6 meV per Pu or V atom with the full k-points, but isn't counted as the best other state. At least one more order whose period is longer than the shortest in its direction lies closer too, and isn't counted either. The gap depends on the magnetic order: on the k-points of the final runs in r²SCAN+U, an order with opposed spins at +10.4 meV per Pu or V atom has a gap about 0.3 eV wider than the given order's. The list leaves out further states, from +10.6 up.", "The electrons with a U may settle in several states, and this is the lowest that a search found in this cell. A run that starts from free atoms' orbitals, with high parallel spins, ends instead in another insulating state. That lies 7 meV per atom above the lowest state that a search of the orbitals finds, with both on a starting guess that a learned potential had relaxed and DFT hadn't."]}}